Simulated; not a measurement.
{"formula": "Sr3Ag3Al8", "space_group": "Immm", "property": "relaxed structure and formation energy", "method": {"name": "r²SCAN", "program": "dft", "known_error": "On alloys and other crystals with few anions or none in our tests, it missed measured formation enthalpies by 0.05 eV per atom and volumes by 1.5% on average. Its competing phases and elements may have used any of our builds. Put on one zero, their energies agreed within 0.13 meV per atom in nine of ten, but about one magnetic run in fifty ended in another state."}, "notes": ["The hull is built from a list of measured and predicted phases of these elements, in the same method. Most of those were relaxed by a learned potential and then loosely by DFT, which in a few left the potential's cell as it was.", "In our tests the cohesive energies of 22 transition metals missed by 0.4 eV per atom on average, and a compound carries its elements' errors in proportion.", "The states at the Fermi level are averaged over about 0.1 eV.", "A label such as Sr1 counts that element's sites, in the structure's order.", "The formation energy is relative to fcc Sr (ferromagnetic in r²SCAN, unlike the real metal; the moments lower that metal by about 8 meV per Sr atom), fcc Ag and fcc Al.", "Our list of phases has no other structure of this formula, so none was compared."], "structure": {"cell": {"a": 4.52, "b": 10.354, "c": 12.999}, "sites": [["Sr", "2a", 0, 0, 0], ["Sr", "4i", 0, 0, 0.3084], ["Ag", "2d", 0.5, 0, 0.5], ["Ag", "4h", 0, 0.2161, 0.5], ["Al", "8l", 0, 0.2796, 0.128], ["Al", "8l", 0, 0.3627, 0.3321]], "relaxed_in": "r²SCAN", "before_relaxation": {"source": "a guess, made by putting other elements into a known structure and scaling its cell", "space_group": "Immm", "cell": {"a": 4.537, "b": 10.104, "c": 13.482}, "sites": [["Sr", "2a", 0, 0, 0], ["Sr", "4i", 0, 0, 0.3042], ["Ag", "2d", 0.5, 0, 0.5], ["Ag", "4h", 0, 0.2056, 0.5], ["Al", "8l", 0, 0.2761, 0.1396], ["Al", "8l", 0, 0.3652, 0.3358]]}}, "values": {"formation_energy_eV_per_atom": -0.248, "energy_above_hull_meV_per_atom": 53, "cohesive_energy_eV_per_atom": 3.3, "band_gap_eV": 0.0, "states_at_fermi_level_per_eV_per_atom": 0.33, "unenhanced_sommerfeld_coefficient_mJ_per_K2_per_mol_of_atoms": 0.77, "density_g_per_cm3": 4.38, "volume_Å3_per_atom": 21.73, "magnetic_order": "none", "dimensions_of_bonding": 3, "is_polar": false, "nearest_neighbours_Å": {"Ag–Al": 2.66, "Al–Al": 2.75, "Sr–Al": 3.24}, "neighbours": {"Sr1": "12 Al (4 at 3.34 and 8 at 3.45 Å), 4 Ag at 3.71 Å and 2 Sr at 4.01 Å", "Sr2": "12 Al (8 at 3.24 to 3.32 and 4 at 3.73 to 3.77 Å), 4 Ag (2 at 3.35 and 2 at 3.36 Å) and 1 Sr at 4.01 Å", "Ag1": "4 Al at 2.82 Å, 4 Ag at 3.18 Å and 4 Sr at 3.36 Å [distorted cuboctahedron]", "Ag2": "6 Al (2 at 2.66 and 4 at 2.81 Å), 2 Ag at 3.18 Å and 4 Sr (2 at 3.35 and 2 at 3.71 Å)", "Al1": "3 Al (2 at 2.75 and 1 at 2.79 Å), 3 Ag (2 at 2.81 and 1 at 2.82 Å) and 4 Sr (2 at 3.32, 1 at 3.34 and 1 at 3.73 Å) [1 more Al at 3.33 Å]", "Al2": "1 Ag at 2.66 Å, 4 Al (2 at 2.75, 1 at 2.79 and 1 at 2.84 Å) and 4 Sr (2 at 3.24 and 2 at 3.45 Å)"}, "lowest_mixture_of_other_formulas": [{"formula": "SrAg2Al3", "space_group": "P6/mmm", "share_of_atoms": 0.429, "formation_energy_eV_per_atom": -0.302, "structure_is_from": "Alexandria"}, {"formula": "SrAgAl3", "space_group": "I4mm", "share_of_atoms": 0.357, "formation_energy_eV_per_atom": -0.3, "structure_is_from": "the Materials Project"}, {"formula": "SrAl2", "space_group": "Imma", "share_of_atoms": 0.214, "formation_energy_eV_per_atom": -0.3, "structure_is_from": "the Materials Project"}], "energy_above_that_mixture_meV_per_atom": 53}, "notes_on_the_results": {"notes": ["DFT reaches this structure both by itself and after a learned potential has taken the relaxation's first steps. No distortion of lower symmetry was looked for, except any that an order of spins or orbitals brings, so the crystal may be unstable against one.", "No moments survive from a start with parallel spins."]}, "run_times": {"relaxation_and_ground_state": ["The learned potential PET-MAD, first guess at the structure, which DFT may not use (14 atoms): 19 s on 4 vCPUs (Intel Xeon).", "r²SCAN single point, 3 runs (14 atoms): from 12 s (135 k-points, light settings) to 24 s (45 k-points, spin-polarised) on 4 vCPUs, summing to 54 s.", "r²SCAN single point, 2 runs (14 atoms): 9 s (288 k-points) and 10 s (135 k-points, spin-polarised, light settings) on 16 vCPUs (AMD EPYC).", "r²SCAN relaxation (14 atoms, 135 k-points, 6 steps): 10 s on 16 vCPUs (AMD EPYC).", "r²SCAN relaxation (14 atoms, 48 k-points, 6 steps): 21 s on 4 vCPUs (AMD EPYC).", "r²SCAN single point with band energies (14 atoms, 135 k-points, bands at 148 k-points): 13 s on 16 vCPUs (AMD EPYC).", "Together these used 17 vCPU-minutes."]}}